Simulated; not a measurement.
{"formula": "BaCuF4", "space_group": "Cmc2_1", "property": "lattice thermal conductivity", "of": {"temperature_K": 300}, "method": {"name": "the phonons' Boltzmann equation with three-phonon, four-phonon and isotope scattering but none by spins, and wave-like tunnelling between branches, on forces from r²SCAN", "program": "The DFT code, phono3py 4.13 and FourPhonon 1.3, with our own scripts for the force constants", "known_error": "In our test of r²SCAN near 300 K on 7 crystals with such strongly damped phonons, it was typically a factor of 1.4 from the measured value, and mostly too low. None of those was a metal or a magnet, or held hydrogen."}, "notes": ["The conductivity is a mean over directions, for the perfect lattice as it is at 0 K, whether or not that survives to this temperature.", "The force constants were fitted to the forces in 58 randomly displaced supercells, with Born charges found by perturbation theory with PBEsol+U, on the crystal as relaxed in that, with a U of 7 eV on Cu.", "The strongest bonds set the cubic forces' share, which says little of a loosely held atom.", "The carriers' medians are weighted by the heat that each mode carries, and that of the free path needn't be the product of the other two. These medians follow whichever modes still carry the heat, so more scattering can raise them.", "Branches are counted from the lowest at each wavevector.", "The phonons' mesh has 858 wavevectors, and a listed mode's share of the heat is that of all its equivalent wavevectors together. The modes nearest Γ also stand for the longer waves that the mesh misses, so their shares, and those of the lowest frequencies, depend on the mesh.", "Tunnelling between branches is in the conductivity, and is left out of the shares of the heat and of the medians.", "The grains' walls are taken to scatter every phonon. The values by axis within one grain have the bulk crystal's tunnelling.", "An element's sites are numbered in the order in which the structure lists them.", "The heat capacity and the diffusivity too are the vibrations' alone.", "Wavevectors q are in the reciprocal axes of the conventional cell. After ≡ comes the shortest equivalent one.", "The remaining notes are on the crystal's structure and ground state.", "r²SCAN can choose the wrong magnetic order, or give one to a crystal that really has none."], "caution": "Some of these results are doubtful; see the notes after them.", "values": {"conductivity_W_per_m_K": 1.3, "conductivity_by_axis_W_per_m_K": {"a": 1.3, "b": 0.94, "c": 1.6}, "isotopically_pure_conductivity_W_per_m_K": 1.3, "conductivity_in_100_nm_grains_W_per_m_K": 1.1, "conductivity_by_axis_within_one_100_nm_grain_W_per_m_K": {"a": 1.1, "b": 0.86, "c": 1.4}, "frequency_below_which_heat_is_carried_in_100_nm_grains_cm-1": {"50%": 50, "90%": 274}, "percent_of_heat_by_the_lowest_three_branches_in_100_nm_grains": 65, "lattice_thermal_diffusivity_mm2_per_s": 0.49, "isochoric_heat_capacity_MJ_per_m3_K": 2.57, "heat_carriers": {"median_free_path_nm": 7.8, "median_speed_km_per_s": 2.1, "median_lifetime_ps": 3.1, "percent_of_heat_capacity_that_carries_half_the_heat": 0.83}, "frequency_below_which_heat_is_carried_cm-1": {"50%": 43, "90%": 243}, "percent_of_heat_by_frequency_cm-1": {"0 to 50": 57, "50 to 100": 20, "100 to 150": 7, "150 to 200": 4, "200 to 250": 3, "250 to 300": 2, "300 to 350": 1, "350 to 400": 3, "over 400": 3}, "percent_of_heat_by_branch": {"1": 24, "2": 28, "3": 18, "4": 2, "5": 2, "6": 2, "7 to 36": 24}, "modes_that_carry_the_most_heat": [{"branch": 2, "at": "q = (1/13, 0, 0)", "equivalent_wavevectors": 2, "frequency_cm-1": 14, "speed_km_per_s": 2.6, "lifetime_ps": 45, "percent_of_heat": 3.0}, {"branch": 2, "at": "q = (0, 0, 1/11)", "equivalent_wavevectors": 2, "frequency_cm-1": 14, "speed_km_per_s": 2.5, "lifetime_ps": 51, "percent_of_heat": 3.0}, {"branch": 3, "at": "q = (1/13, 0, 0)", "equivalent_wavevectors": 2, "frequency_cm-1": 25, "speed_km_per_s": 4.2, "lifetime_ps": 14, "percent_of_heat": 2.3}, {"branch": 1, "at": "q = (0, 1/3, 1/11)", "equivalent_wavevectors": 4, "frequency_cm-1": 21, "speed_km_per_s": 2.2, "lifetime_ps": 21, "percent_of_heat": 2.3}, {"branch": 3, "at": "q = (1/13, 0, 1/11)", "equivalent_wavevectors": 4, "frequency_cm-1": 36, "speed_km_per_s": 4.4, "lifetime_ps": 6.4, "percent_of_heat": 2.2}, {"branch": 1, "at": "q = (1/13, 0, 0)", "equivalent_wavevectors": 2, "frequency_cm-1": 12, "speed_km_per_s": 2.0, "lifetime_ps": 52, "percent_of_heat": 2.1}, {"branch": 3, "at": "q = (0, 0, 1/11)", "equivalent_wavevectors": 2, "frequency_cm-1": 26, "speed_km_per_s": 4.5, "lifetime_ps": 10, "percent_of_heat": 2.0}, {"branch": 2, "at": "q = (0, 1/3, 0)", "equivalent_wavevectors": 2, "frequency_cm-1": 16, "speed_km_per_s": 2.0, "lifetime_ps": 29, "percent_of_heat": 1.8}], "heat_capacity_weighted_anharmonic_linewidth_percent_of_frequency": 7.4, "cubic_forces_at_classical_thermal_displacements_percent_of_harmonic": 22, "four_phonon_percent_of_heat_carrying_phonons_scattering": 12, "tunnelling_percent_of_conductivity": 31}, "structure": {"cell": {"a": 4.536, "b": 13.861, "c": 5.481}, "sites": [["Ba", "4a", 0, 0.1339, 0], ["Cu", "4a", 0, 0.4057, 0.0227], ["F", "4a", 0, 0.0717, 0.5181], ["F", "4a", 0, 0.3009, 0.2407], ["F", "4a", 0, 0.3238, 0.7494], ["F", "4a", 0, 0.4817, 0.3193]], "relaxed_in": "r²SCAN", "starting_structure": "a measured one from the Crystallography Open Database"}, "ground_state": {"method": "r²SCAN", "program": "dft", "energy_above_hull_meV_per_atom": 0, "magnetic_order": "antiferromagnetic"}, "notes_on_the_results": {"notes": ["The forces are those of the antiferromagnetic state that was calculated, at 0 K. Its spins then have less symmetry than the crystal, so the fit averages the force constants over their domains, and misses the harmonic forces by 0.8%. Heat that the spins carry is left out, and so is their scattering of phonons. That scattering would lower the lattice's part, above all where the spins are disordered. In our test at 300 K, MnF₂, MnO and MnTe, and NiO and Fe₂O₃ with a U, came out at 0.7 to 1.4 times their measured conductivities, but Cr₂O₃ at 3.4 times.", "The conductivity would be 10% higher without four-phonon scattering, and 1% lower in the relaxation-time approximation.", "Our own correction for the longest sound waves, which phono3py's mesh samples poorly, gives 8% of the conductivity.", "Tunnelling isn't calculated again for the mean values without four-phonon scattering, with one isotope of each element and in grains, but is held at 0.39 W/(m K).", "By the fitted force constants, the lowest optical mode at Γ is 68 cm⁻¹, with 70% of its kinetic energy on Ba, 20% on F and 11% on Cu; and the lowest mode of the waves that double the cell, at the zone-boundary point q = (1, 0, 0) ≡ (0, 1, 0), is 34 cm⁻¹, moving the atoms mostly along c, with 36% of its kinetic energy on Ba, 33% on F (13% on F4) and 31% on Cu. Under 40 cm⁻¹ the fit can be off by tens of cm⁻¹, and can hide a weak instability.", "At 300 K its phonons are strongly damped. Heat then also shifts their frequencies, which is left out, and can change the value by a third or more.", "A separate calculation of its harmonic spectrum, by frozen waves, found no imaginary mode at its own wavevectors.", "The remaining notes are on the crystal's structure and ground state.", "Learned potentials relaxed some other structures of this formula and put them higher, and DFT didn't calculate them, so one may still be lower.", "Without a U, the gap in r²SCAN of a compound with moments on an open d shell can be several times too narrow."]}, "run_times": {"this_property": ["Drawing of randomly displaced supercells: 2 s on 4 vCPUs (Intel Xeon).", "r²SCAN single point, 62 runs (spin-polarised): from 26 s (72 atoms, 2×2×2 k-mesh) to 3.0 min (120 atoms, 12 k-points) on 16 vCPUs (AMD EPYC), summing to 64 min.", "PBEsol+U single point, 4 runs (24 atoms, spin-polarised): from 12 s (18 k-points, light settings) to 21 s (36 k-points) on 4 vCPUs, summing to 67 s.", "PBEsol+U single point (24 atoms, 120 k-points, spin-polarised): 20 s on 16 vCPUs (AMD EPYC).", "PBEsol+U search for the lowest filling of the orbitals, 2 runs (24 atoms, 8 k-points, spin-polarised, light settings): 11 to 38 s each on 4 vCPUs.", "PBEsol+U relaxation (24 atoms, 36 k-points, spin-polarised, 6 steps): 21 s on 16 vCPUs (AMD EPYC).", "PBEsol+U single point with band energies, 3 runs (24 atoms, 120 k-points, spin-polarised): from 31 s (bands at 15 k-points) to 57 s (bands at 67 k-points) on 16 vCPUs (AMD EPYC), summing to 2.4 min.", "PBEsol+U DFPT permittivity and Born charges with their ground state (24 atoms, 50 k-points, 72-point k-mesh for the field's response in a reduced basis, spin-polarised): 4.8 min on 16 vCPUs (AMD EPYC).", "phono3py and FourPhonon, phonon Boltzmann transport with three-phonon scattering and randomly sampled four-phonon processes, after a fit of force constants to given forces (12 atoms, 858 three-phonon q-points): 4.8 min on 16 vCPUs (AMD EPYC).", "Together these used 21 vCPU-hours."]}}